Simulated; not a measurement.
{"formula": "Sr2CaPd3Bi4", "space_group": "P-4m2", "property": "relaxed structure and formation energy", "method": {"name": "r²SCAN+rVV10", "program": "dft"}, "notes": ["A learned potential took the relaxation's first steps, and DFT finished it. No distortion of lower symmetry was looked for, except any that an order of spins or orbitals brings, so the crystal may be unstable against one.", "The values with spin–orbit coupling rest on a further run, with no atom moved. All the others leave it out. In our tests on four compounds of Pb, formation energies lay 0.12 eV per atom below measured enthalpies on average without the coupling, and 0.03 below with it.", "The hull is built from a list of measured and predicted phases of these elements, in the same method. Most of those were relaxed by a learned potential and then loosely by DFT, which in a few left the potential's cell as it was.", "In our tests the cohesive energies of 22 transition metals missed by 0.4 eV per atom on average, and a compound carries its elements' errors in proportion.", "Without spin–orbit coupling, which lowers free atoms of Tl, Pb, Bi and Po, the cohesive energy is too high.", "The states at the Fermi level are averaged over about 0.1 eV.", "A label such as Pd1 counts that element's sites, in the structure's order.", "Our list of phases has no other structure of this formula, so none was compared."], "values": {"formation_energy_eV_per_atom": -0.695, "energy_above_hull_meV_per_atom": 76, "cohesive_energy_eV_per_atom": 3.66, "band_gap_eV": 0.0, "states_at_fermi_level_per_eV_per_atom": 0.51, "unenhanced_sommerfeld_coefficient_mJ_per_K2_per_mol_of_atoms": 1.19, "density_g_per_cm3": 8.39, "volume_Å3_per_atom": 27.11, "magnetic_order": "none", "formation_energy_with_spin_orbit_eV_per_atom": -0.671, "band_gap_with_spin_orbit_eV": 0.0, "states_at_fermi_level_with_spin_orbit_per_eV_per_atom": 0.51, "dimensions_of_bonding": 3, "is_polar": false, "nearest_neighbours_Å": {"Pd–Bi": 2.72, "Ca–Bi": 3.03, "Sr–Bi": 3.57}, "neighbours": {"Sr": "8 Bi (4 at 3.57 and 4 at 3.75 Å), 6 Pd (4 at 3.58 and 2 at 4.02 Å) and 2 Ca at 4.02 Å", "Ca": "4 Bi at 3.03 Å, 4 Pd at 3.31 Å and 4 Sr at 4.02 Å", "Pd1": "4 Bi at 3.03 Å, 4 Ca at 3.31 Å and 4 Sr at 4.02 Å", "Pd2": "5 Bi (1 at 2.72 and 4 at 2.81 Å) and 4 Sr at 3.58 Å", "Bi1 and Bi2": "4 Pd at 2.81 Å, 4 Bi at 3.31 Å and 4 Sr at 3.75 Å [distorted cuboctahedron]", "Bi3": "3 Pd (1 at 2.72 and 2 at 3.03 Å), 2 Ca at 3.03 Å and 4 Sr at 3.57 Å"}, "lowest_mixture_of_other_formulas": [{"formula": "Sr2Pd3Bi4", "space_group": "I4/mmm", "share_of_atoms": 0.471, "formation_energy_eV_per_atom": -0.66, "structure_is_by_analogy": true}, {"formula": "CaPdBi", "space_group": "Pnma", "share_of_atoms": 0.3, "formation_energy_eV_per_atom": -0.823, "structure_is_from": "the Materials Project"}, {"formula": "SrPdBi", "space_group": "Pnma", "share_of_atoms": 0.129, "formation_energy_eV_per_atom": -0.833, "structure_is_by_analogy": true}, {"formula": "Sr11Bi10", "space_group": "I4/mmm", "share_of_atoms": 0.1, "formation_energy_eV_per_atom": -1.06, "structure_is_from": "the Materials Project"}], "energy_above_that_mixture_meV_per_atom": 76}, "structure": {"cell": {"a": 4.677, "c": 12.395}, "sites": [["Sr", "2g", 0, 0.5, 0.2638], ["Ca", "1a", 0, 0, 0], ["Pd", "1b", 0.5, 0.5, 0], ["Pd", "2g", 0, 0.5, 0.6256], ["Bi", "1c", 0.5, 0.5, 0.5], ["Bi", "1d", 0, 0, 0.5], ["Bi", "2g", 0, 0.5, 0.845]], "relaxed_in": "r²SCAN+rVV10", "before_relaxation": {"source": "a calculated one from the Alexandria database", "space_group": "P-4m2", "cell": {"a": 4.735, "c": 12.564}, "sites": [["Sr", "2g", 0, 0.5, 0.2644], ["Ca", "1a", 0, 0, 0], ["Pd", "1b", 0.5, 0.5, 0], ["Pd", "2g", 0, 0.5, 0.6267], ["Bi", "1c", 0.5, 0.5, 0.5], ["Bi", "1d", 0, 0, 0.5], ["Bi", "2g", 0, 0.5, 0.8453]]}}, "notes_on_the_results": {"notes": ["The formation energy is relative to fcc Sr (ferromagnetic in r²SCAN+rVV10, unlike the real metal; the moments lower that metal by about 8 meV per Sr atom), fcc Ca, fcc Pd (ferromagnetic in r²SCAN+rVV10, unlike the real metal; the moments lower that metal by about 10 meV per Pd atom) and rhombohedral Bi.", "No lower state came from starting with parallel or opposed spins."], "on_the_method": {"known_error": "On compounds with a large volume per atom in our tests, it missed measured formation enthalpies by 0.06 eV per atom and volumes by 1.7% on average. Its competing phases and elements may have used any of our builds. Put on one zero, their energies agreed within 0.13 meV per atom in nine of ten, but about one magnetic run in fifty ended in another state."}}, "run_times": {"relaxation_and_ground_state": ["The learned potential PET-MAD, first guess at the structure, which DFT may not use (10 atoms): 11 s on 4 vCPUs (Intel Xeon).", "r²SCAN+rVV10 single point, 7 runs (10 atoms): from 14 s (128 k-points, light settings) to 32 s (324 k-points) on 4 vCPUs (AMD EPYC), summing to 2.8 min.", "r²SCAN+rVV10 single point, 4 runs (spin-polarised, light settings): from 13 s to 22 s (both of those: 20 atoms, 64 k-points) on 16 vCPUs (AMD EPYC), summing to 63 s.", "r²SCAN+rVV10 relaxation (10 atoms, 128 k-points, 4 steps): 10 s on 16 vCPUs (AMD EPYC).", "r²SCAN+rVV10 single point with band energies (10 atoms, 196 k-points, bands at 104 k-points): 22 s on 16 vCPUs (AMD EPYC).", "r²SCAN+rVV10 single point with density of states (10 atoms, 72 k-points, 576-point k-mesh for the density of states): 15 s on 16 vCPUs (AMD EPYC).", "r²SCAN+rVV10+SOC single point with density of states (10 atoms, 72 k-points, 576-point k-mesh for the density of states): 30 s on 16 vCPUs (AMD EPYC).", "Together these used 49 vCPU-minutes."]}}